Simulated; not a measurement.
{"formula": "SbB2O4F", "space_group": "P3_2", "property": "electronic permittivity and Born charges", "method": {"name": "HSE06 perturbation theory, with the ions held, on the structure from r²SCAN", "program": "dft", "known_error": "In our tests of HSE06 on 19 crystals without moments, the electronic permittivity was typically 2% from the measured one, and at worst 35% too low."}, "notes": ["The indices and the reflectance, at normal incidence, hold well below the gap and above the vibrations, and the polarisability is by Clausius and Mossotti's relation. A single permittivity is a mean over directions, and the single index and the reflectance follow from the mean electronic permittivity. The principal indices are listed lowest first, and the birefringence is their spread.", "Tensors have x along a and y in the plane of a and b, and a Born tensor is that of the atom at its site's listed position, with a row for each direction of the field. An element's sites are numbered in the structure's order.", "The structure's stability wasn't tested in HSE06.", "The values leave out spin–orbit coupling.", "The remaining notes are on the crystal's structure and ground state.", "The gap in r²SCAN is typically 20 to 30% too narrow, by our tests.", "With spin–orbit coupling a gap in r²SCAN is usually too narrow, so it needn't be nearer the real one than the gap without."], "values": {"electronic_permittivity": 3.39, "refractive_index": 1.84, "principal_refractive_indices": [1.823, 1.823, 1.88], "birefringence": 0.057, "reflectance_below_the_gap": 0.088, "electronic_polarisability_Å3_per_formula_unit": 8.95, "electronic_permittivity_tensor": [[3.32, 0, 0], [0, 3.32, 0], [0, 0, 3.53]], "born_charges_e": [{"site": "Sb", "mean": 4.22, "tensor": [[4.7, -0.81, 0.41], [-0.54, 3.61, 0.16], [0.36, 0.58, 4.34]]}, {"site": "B1", "mean": 2.51, "tensor": [[2.26, 0.04, -0.33], [0.15, 2.23, 0.14], [-0.33, -0.13, 3.05]]}, {"site": "B2", "mean": 2.63, "tensor": [[2.64, 0.38, -0.45], [-0.28, 2.9, -0.08], [-0.06, -0.37, 2.36]]}, {"site": "O1", "mean": -2.04, "tensor": [[-2.64, -0.66, 0.08], [-0.96, -1.21, 0.17], [0.44, 0.05, -2.28]]}, {"site": "O2", "mean": -2.07, "tensor": [[-2.32, -0.07, 0.11], [-0.08, -1.87, -0.48], [0.17, -0.46, -2.01]]}, {"site": "O3", "mean": -2.07, "tensor": [[-2.4, -1.0, -0.55], [-0.79, -1.55, -0.19], [-0.3, -0.35, -2.25]]}, {"site": "O4", "mean": -2.06, "tensor": [[-1.67, -1.19, -0.11], [-0.7, -2.39, 0.15], [-0.18, 0.24, -2.1]]}, {"site": "F", "mean": -1.13, "tensor": [[-1.01, -0.41, -0.2], [-0.51, -1.28, -0.29], [-0.24, -0.27, -1.09]]}]}, "structure": {"cell": {"a": 6.771, "c": 6.382}, "sites": [["Sb", "3a", 0.0338, 0.2754, 0], ["B", "3a", 0.0331, 0.3039, 0.4401], ["B", "3a", 0.5434, 0.3077, 0.993], ["O", "3a", 0.0711, 0.9003, 0.6349], ["O", "3a", 0.3132, 0.1435, 0.9247], ["O", "3a", 0.4546, 0.0521, 0.6129], ["O", "3a", 0.5547, 0.2884, 0.2202], ["F", "3a", 0.2252, 0.4737, 0.5441]], "relaxed_in": "r²SCAN", "starting_structure": "a guess, made by putting other elements into another crystal's structure, and relaxing or resizing it with learned potentials"}, "ground_state": {"method": "r²SCAN", "program": "dft", "energy_above_hull_meV_per_atom": 8, "magnetic_order": "none"}, "run_times": {"this_property": ["HSE06 single point (24 atoms, 12 k-points): 14 s on 16 vCPUs (AMD EPYC).", "HSE06 DFPT permittivity and Born charges with their ground state (24 atoms, 12 k-points, further k-points of its own for the field's response): 50 s on 16 vCPUs (AMD EPYC).", "Together these used 17 vCPU-minutes."]}}